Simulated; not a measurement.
{"formula": "MnFePtAl", "space_group": "F-43m", "property": "Bader charges", "method": {"name": "r²SCAN, with Bader's analysis of the density", "program": "our DFT code", "known_error": "In our tests on over 100 crystals, our DFT code's and VASP's mean charges of an element differed by 0.01 e in the median, and by about 0.3 e at most, in perchlorates, where our DFT code's match a calculation with all the electrons."}, "notes": ["Sites are numbered by element in the order of the structure's list, and are given only where an element's atoms differ by 0.05 e or more.", "A range is over the atoms of one site, which the magnetic order or its distortion makes unlike.", "A Bader charge is not an oxidation state: in a salt it's usually smaller, and in an alloy it also counts how the atoms share the space.", "Our own script averages the atoms' charges, and gives any maximum of the density on a bond between two like atoms of a non-metal or metalloid to those atoms.", "Electrons between the atoms, as in an electride, count as an atom's unless the density has a maximum there.", "The values leave out spin–orbit coupling.", "The remaining notes are on the crystal's structure and ground state.", "r²SCAN puts the magnetic metals Cr, Fe and Co too low in energy beside many of their compounds, so one that has been made can seem unstable, most of all where that element is among its competing phases.", "r²SCAN can give a metal moments that are too large, or that the real one lacks, and can choose the wrong order."], "caution": "The crystal's structure or ground state is in some doubt; see the notes after the results.", "values": {"mean_charges_e": {"Mn": 0.73, "Fe": -0.21, "Pt": -2.4, "Al": 1.87}, "charges_of_unlike_sites_e": {"Al": {"from": 1.8, "to": 1.9}}, "mean_basin_volumes_Å3": {"Mn": 10.5, "Fe": 13.7, "Pt": 24.3, "Al": 6.1}}, "structure": {"cell": {"a": 6.022}, "sites": [["Mn", "4a", 0, 0, 0], ["Fe", "4c", 0.25, 0.25, 0.25], ["Pt", "4d", 0.75, 0.75, 0.75], ["Al", "4b", 0.5, 0.5, 0.5]], "relaxed_in": "r²SCAN", "starting_structure": "a calculated one from the Open Quantum Materials Database"}, "ground_state": {"method": "r²SCAN", "program": "our DFT code", "energy_above_hull_meV_per_atom": 109, "magnetic_order": "ferrimagnetic"}, "notes_on_the_results": {"notes": ["The remaining notes are on the crystal's structure and ground state.", "In its magnetic order, a distortion shifts atoms by up to 0.07 Å, which is averaged out in the structure that is given."]}, "run_times": {"this_property": ["Our DFT code, r²SCAN single point with Bader charges (16 atoms, 500 k-points, spin-polarised): 82 s on 16 vCPUs (Intel Xeon)."]}}